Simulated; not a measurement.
{"formula": "Ba3SrTe4", "space_group": "Cmmm", "property": "band gap under pressure", "method": {"name": "r²SCAN+rVV10, from cells of slightly less and more volume with the shape and atoms relaxed, at 0 K", "program": "dft", "known_error": "In our tests of r²SCAN on nine mostly stiff crystals without moments, the gap's dE/d ln V was on average 1.0 eV from the measured one and its dE/dP 7 meV per GPa, though a soft crystal's error per GPa can be many times that."}, "notes": ["The slopes leave out spin–orbit coupling, which can change them.", "The remaining notes are on the crystal's structure and ground state.", "The gap in r²SCAN+rVV10 is typically 20 to 30% too narrow, by our tests.", "With spin–orbit coupling a gap in r²SCAN+rVV10 is usually too narrow, so it needn't be nearer the real one than the gap without."], "values": {"gap_slope_with_pressure_meV_per_GPa": -63.1, "gap_slope_with_log_volume_eV": 2.1, "least_direct_gap_slope_with_log_volume_eV": 2.1, "hydrostatic_bulk_modulus_GPa": 33.3}, "structure": {"cell": {"a": 9.805, "b": 13.864, "c": 4.901}, "sites": [["Ba", "2a", 0, 0, 0], ["Ba", "4f", 0.25, 0.25, 0.5], ["Sr", "2b", 0.5, 0, 0], ["Te", "4h", 0.2585, 0, 0.5], ["Te", "4i", 0, 0.2543, 0]], "relaxed_in": "r²SCAN+rVV10", "starting_structure": "a calculated one from the Alexandria database"}, "ground_state": {"method": "r²SCAN+rVV10", "program": "dft", "energy_above_hull_meV_per_atom": 9, "band_gap_eV": 1.92, "band_gap_with_spin_orbit_eV": 1.65, "magnetic_order": "none"}, "notes_on_the_results": {"notes": ["With 2% less and more volume (steps of 0.02 in ln V), and the shape and atoms relaxed, the pressure changes by +0.70 and −0.64 GPa, which is a bulk modulus of 33.3 GPa. Each 1% of volume changes a by 0.33%, b by 0.34% and c by 0.33%.", "The r²SCAN+rVV10 gap changes by −43 meV when squeezed and by +41 meV when stretched, so dE/d ln V is 2.10 eV and dE/dP is −63.1 meV per GPa.", "The gap stays direct, so the least direct gap has nearly the same slope."]}, "run_times": {"this_property": ["r²SCAN+rVV10 relaxation in a fixed cell, 6 runs (8 atoms, 120 k-points): from 7 s (1 step) to 10 s (2 steps) on 16 vCPUs (AMD EPYC), summing to 50 s.", "r²SCAN+rVV10 single point with band energies, 3 runs (8 atoms, 32 k-points, bands at 38 k-points): 14 to 24 s each on 4 vCPUs (AMD EPYC), summing to 57 s.", "Together these used 17 vCPU-minutes."]}}